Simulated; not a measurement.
{"formula": "Ca3Cu8Sn4", "space_group": "P6_3mc", "property": "core-level shift in X-ray photoemission", "of": {"line": "Cu 2p", "reference": "copper, in space group 225"}, "method": {"name": "r²SCAN without spin–orbit coupling, with a core electron lifted to the Fermi level on one atom in a supercell of 60 atoms, and the valence electrons relaxed (ΔSCF). Our own script subtracts the reference crystal's result", "program": "VASP 6.6.1", "known_error": "In our tests on 43 lines of metals it missed the measured shifts by 0.3 eV on average, and Pd's and Pt's in intermetallics were about 0.6 too high."}, "notes": ["The sites of Cu are numbered as the structure lists them, and a value without a site is the mean over its atoms.", "A positive shift is a higher binding energy than the reference's. The initial-state part is from the level's depth in the ground state, and the screening part is positive where the hole is screened less well than in the reference. Satellites, vibrations and surfaces are left out.", "The level's depth is from the crystal's own cell, and the screening part from two runs of the supercell with the same settings, with the hole and without. There the hole's atom is a species of its own, and the others may have softer PAW files.", "The reference was calculated at its measured structure."], "structure": {"cell": {"a": 9.098, "c": 7.667}, "sites": [["Ca", "6c", 0.4755, 0.5245, 0], ["Cu", "2a", 0, 0, 0.2232], ["Cu", "2b", "1/3", "2/3", 0.3352], ["Cu", "6c", 0.101, 0.899, 0.9752], ["Cu", "6c", 0.1626, 0.8374, 0.6664], ["Sn", "2b", "1/3", "2/3", 0.6926], ["Sn", "6c", 0.1685, 0.8315, 0.2927]], "relaxed_in": "r²SCAN", "starting_structure": "a calculated one from the Materials Project"}, "values": {"binding_energy_from_the_fermi_level_eV": 933.03, "binding_energy_shift_eV": 0.33, "initial_state_part_eV": 0.17, "screening_part_eV": 0.16, "binding_energy_from_the_fermi_level_by_site_eV": {"Cu1": 933.01, "Cu2": 933.18, "Cu3": 933.06, "Cu4": 932.97}, "binding_energy_shift_by_site_eV": {"Cu1": 0.31, "Cu2": 0.48, "Cu3": 0.36, "Cu4": 0.27}, "initial_state_part_by_site_eV": {"Cu1": 0.12, "Cu2": 0.29, "Cu3": 0.17, "Cu4": 0.14}, "screening_part_by_site_eV": {"Cu1": 0.2, "Cu2": 0.18, "Cu3": 0.18, "Cu4": 0.13}, "counted_from": "the Fermi level", "reference_counted_from": "the Fermi level"}, "ground_state": {"method": "r²SCAN", "program": "our DFT code", "energy_above_hull_meV_per_atom": 5, "magnetic_order": "none"}, "run_times": {"this_property": ["VASP, r²SCAN ground state with its core levels, 2 runs: 18 s (1 atom, 26×26×26 k-mesh) and 19 min (30 atoms, 252 k-points) on 16 vCPUs (AMD EPYC).", "VASP, r²SCAN ΔSCF core-level binding energy from a ground state and a core-hole run, 5 runs: from 3.9 min (27 atoms, 4×4×4 k-mesh) to 35 min (60 atoms, 32 k-points) on 16 vCPUs (AMD EPYC), summing to 2.0 h.", "Together these used 37 vCPU-hours.", "Its runs, timed or not, include those on its reference."]}}